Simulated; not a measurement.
{"formula": "Li2Cd5O5", "space_group": "C2/m", "property": "optical response and colour of a metal", "method": {"name": "r²SCAN", "program": "dft", "known_error": "In our tests on 21 metals, its reflectance near 633 nm missed the measured one by 4 percentage points in the median, but by 19 to 28 in copper, TiN and AuAl₂, and in an earlier test by 38 in VN."}, "notes": ["The spectrum is that of independent particles, without local fields or spin–orbit coupling. The free electrons' damping isn't calculated, but taken as 0.1 eV. The transitions between bands are smeared by 0.1 eV, and their lifetimes, which would smooth peaks and dips, are left out.", "A reflectance is a flat surface's at normal incidence, and the colour is that of its mirror reflection in daylight. They and ε are means over polarisations. The film is free-standing and has that mean ε, and the sunlight is AM1.5G. The sphere is far smaller than the wavelength, and a value for a range is a mean over photon energy. The dip is the lowest clear local minimum from 390 to 750 nm, and its place is only rough.", "The lowest plasmon is taken as the first energy at which ε₁ rises through zero with an ε₂ under 2, or under 5 if that zero is sharp."], "structure": {"cell": {"a": 11.113, "b": 3.244, "c": 8.905, "beta": 92.13}, "sites": [["Li", "4i", 0.4918, 0, 0.2713], ["Cd", "2a", 0, 0, 0], ["Cd", "4i", 0.1465, 0, 0.4734], ["Cd", "4i", 0.267, 0, 0.8439], ["O", "2d", 0, 0.5, 0.5], ["O", "4i", 0.0979, 0, 0.2242], ["O", "4i", 0.3667, 0, 0.0986]], "relaxed_in": "r²SCAN", "starting_structure": "a calculated one from the Alexandria database"}, "values": {"unscreened_plasma_energy_of_free_electrons_eV": 1.52, "least_unscreened_plasma_energy_over_polarisations_eV": 1.06, "polarisation_of_plasmon_and_onset": "in the direction in which the crystal conducts best", "lowest_plasmon_eV": null, "interband_onset_eV": 0.33, "reflectance_percent": {"450 nm": 21, "550 nm": 22, "633 nm": 19, "650 nm": 19}, "permittivity_at_633_nm": {"ε1": 5.7, "ε2": 1.2}, "dip_in_reflectance": {"wavelength_nm": 650, "reflectance_percent": 19}, "interband_ε2": {"0.5 eV": 2.4, "0.75 eV": 4.5, "1 eV": 5.4, "1.25 eV": 6.3, "1.5 eV": 2.5, "2 eV": 1.3, "3 eV": 4.2, "5 eV": 3.7}, "colour_CIELAB": {"L*": 53, "a*": -3, "b*": -1, "C*": 3}, "sunlight_absorbed_by_an_opaque_piece_percent": 76, "daylight_through_a_10_nm_film_percent": 70, "width_of_hyperbolic_range_eV": 0.0, "absorption_of_a_small_sphere_in_water_um2_per_um3": {"400 to 700 nm": 9.8, "700 to 1350 nm": 7.1}, "mean_interband_ε2_from_800_to_2500_nm": 4.6}, "ground_state": {"method": "r²SCAN", "program": "dft", "energy_above_hull_meV_per_atom": 48, "magnetic_order": "none"}, "notes_on_the_results": {"notes": ["The free electrons' plasma energy is 1.52 eV (2.0 along b, 1.4 nearly perpendicular to the bc plane and 1.1 at 10° from c). The plasmon is given for light polarised in the direction in which the crystal conducts best. That polarisation's ε₁ first rises through zero at 0.45 eV, but with an ε₂ of 7.7 that is too damped to count as a plasmon. That polarisation has no plasmon up to 23 eV.", "Up to 8 eV, the mean ε₂ of the transitions between bands has local peaks of 6.8 at 1.2 eV and 5.6 at 3.6 eV. For light polarised in the direction in which the crystal conducts best, the ε₂ of the transitions between bands first reaches 1 at 0.33 eV.", "At 633 nm, by axis, ε is 1.4 + 2.2i along b, 7.0 + 0.76i at 28° from a and 8.8 + 0.68i at 26° from c. Depending on the polarisation, the reflectance runs from 12 to 25%, a contrast of 13 points.", "Between 0.5 and 5 eV, a small sphere of it in water absorbs with its most prominent peak at 1.63 eV, where its cross-section for each volume is 13 μm² per μm³ and ε is −1.7 + 4.0i for the polarisation that absorbs most. By 5 eV that cross-section has risen further, to 42. The sphere's plasmon needs ε₁ near −3.5 and a small ε₂.", "From 1.21 eV to 1.79 eV, ε₁ is negative for one polarisation and positive for another, and that is the widest of several such stretches. But to count as hyperbolic it has to be larger in size than ε₂ in both, and no such range is 0.05 eV wide. Within that stretch it comes nearest at 1.44 eV, where ε is −4.1 + 7.1i along b and 6.4 + 0.34i at 9° from c."]}, "run_times": {"this_property": ["r²SCAN single point with independent-particle optics (12 atoms, 400 k-points, 120 bands, k·p interpolation between the k-points): 1.9 min on 16 vCPUs (Intel Xeon)."]}}